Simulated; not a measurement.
{"step": "Pt(PF3)2* → Pt(PF3)* + PF3*", "covered_by": "Si*, 16 in the cell, or 10.1 a nm²", "face": "PtSi(011)", "about": "Part of a network of reactions for the thermal atomic layer deposition of PtSi on itself. The slab was cut from the crystal at rev-vdW-DF2's lattice (a = 5.657, b = 3.626, c = 5.967 Å), and is 8.2 Å thick, with its lowest 50% of atoms held and Si outermost. In rev-vdW-DF2 it had the lowest surface energy of 37 endings of 9 low-index faces that aren't polar, each in its smallest cell, at chemical potentials midway between those of the film's equilibria with its two neighbouring solids. In rev-vdW-DF2's tests of this slab with Cl, CO and an adatom, a finer k-mesh than the energies' moved an energy of adsorption by up to 0.02 eV (1.4%), and more held layers by 0.11 eV (9.7%), where the percentages are of those energies' mean size.", "method": "Plane-wave PAW DFT in our DFT code. rev-vdW-DF2 made the structures and vibrations, from starts that learned potentials proposed, and r²SCAN+rVV10, optB88-vdW and RPBE are single points on those structures. optB88-vdW is close kin to rev-vdW-DF2, so their agreement shows little. RPBE has no dispersion, so it binds large fragments too weakly, to the slab and to each other. A star marks what is adsorbed. Energies are electronic, with no zero-point energy unless they say so. PET-MAD ran with D3 dispersion. The slab is Pt48Si48, with its lowest 48 atoms held, in a cell of 1.58 nm² by 27.5 Å, with a dipole correction. Its k-mesh is 2×2 shifted for structures and 2×2 shifted for energies, which are extrapolated from a Gaussian smearing of 0.2 eV. Each energy had a search for lower electronic states. rev-vdW-DF2's also tested for a magnet, and the other methods have spin only where it found one. In a bond or a structure the slab's atoms are marked (s) and the layer's (l), and z is from the slab's highest atom under the layer alone. Atoms count as bonded within 1.22 times the sum of their covalent radii plus 0.1 Å, and hollows of different stacking aren't told apart. Wavenumbers are with the slab held still, so by the reduced mass the stretch of a bond to one of its atoms is too low, by up to about half where that atom is much the lighter. The layer is held still too, so the stretch of a heavy atom's bond to one of its light atoms can be several times too low. The layer serves as the surface. Its atoms stay near their places in the lowest arrangement found in which all touch the slab, and none of the slab's moves by over about 1.8 Å. Each energy is taken against that layer alone. Whatever the equation names is added to the whole layer. Whether such a layer would form, or last at a process's temperature, isn't tested here. Each reactant and product is at its lowest found, in a cell of its own with the whole layer.", "the_layer_alone_in_rev-vdW-DF2": {"copies_by_their_bonds": {"Si to 2 Pt and 1 Si": 7, "Si to 1 Pt and 1 Si": 6, "Si to 1 Pt": 1, "Si to 1 Pt and 2 Si": 1, "Si to 2 Pt": 1}, "contacts_of_bonding_length_between_copies": {"Si–Si": 17}}, "search": "The learned potential PET-MAD began 18 scans and 40 guesses with the bonds half made, and refined the lowest. DFT tried 3 of its lowest paths, and a lower one may exist. Moves between sites are taken to be faster than the step.", "known_errors": ["Against 15 barriers of small molecules on Ru, Rh, Ir and NiAl, derived from measurements (three are those of functionals that match molecular beams, one of them RPBE), the mean absolute error was 0.41 eV (46% of the mean size) in rev-vdW-DF2, 0.50 (55%) in r²SCAN+rVV10, 0.35 (39%) in optB88-vdW and 0.16 (18%) in RPBE. On average rev-vdW-DF2 put the 7 from the gas 0.56 eV (77%) too low, the 5 splittings on the surface 0.29 eV (31%) too low and the 3 recombinations 0.28 eV (22%) too high. In rev-vdW-DF2, 29 differences between them of over 0.2 eV (0.87 on average) were 58% off, and 86% had the right sign. So rev-vdW-DF2 missed our pass mark (0.2 eV and 25%, with differences under 50% off and 85% right in sign). RPBE met it. Trends between faces are barely tested. No measured case had a halogen, a precursor or a large ligand, or was on Mo or a silicide.", "In all 26 whole reactions that were checked against tabulated enthalpies (of metal halides, carbonyls and RuO₄), all four methods put the way from the gaseous precursor to the film too far uphill, by a mean 1.6 to 1.9 eV a molecule (47% to 57% of the mean size). Their spread doesn't show this error, and how it's shared among the steps is unknown.", "That check is of clean faces. Among spectators only two values were checked, water's binding among O on Ru and CO's barrier to burning among O on Rh (with 0.44 of a layer, against the measured 0.5), and the mean absolute error was 0.18 eV (20% of the mean size) in rev-vdW-DF2, 0.33 (37%) in r²SCAN+rVV10, 0.18 (21%) in optB88-vdW and 0.27 (30%) in RPBE. These are too few for a pass.", "A lower arrangement may exist. A fragment that is no step's reactant has seldom had such a start.", "Of 161 random states and tops on covered faces, a search twice as long from another seed found one lower by over 0.1 eV for 29 (18%), by 1.12 eV at most, and only a higher one for 25. It found one for 1 of the 2 that had none.", "In 14 random cases with no spin in the narrower cells, VASP's r²SCAN+rVV10 gave the saddles' heights over their two ends within 0.008 eV of this program's on average (1.0% of their mean size), and 0.04 eV at worst."], "outcome": "The top is a saddle that was converged on DFT's forces, with a negative curvature along its mode. DFT relaxations from its two sides gave the structures before and after it. Those could stop at 0.05 eV/Å, so either may be a shelf and no true minimum.", "top_above_the_reactants_eV": {"covered": {"rev-vdW-DF2": 0.49, "r²SCAN+rVV10": 0.7, "optB88-vdW": 0.42, "RPBE": 0.45, "range": "0.28 eV, 54% of their mean size (0.28 eV without RPBE)"}, "clean": {"rev-vdW-DF2": 0.89, "r²SCAN+rVV10": 1.08, "optB88-vdW": 0.85, "RPBE": 0.93}}, "top_above_the_products_eV": {"covered": {"rev-vdW-DF2": 0.25, "r²SCAN+rVV10": 0.3, "optB88-vdW": 0.25, "RPBE": 0.11, "range": "0.19 eV, 84% of their mean size (0.05 eV without RPBE)"}, "clean": {"rev-vdW-DF2": 0.25, "r²SCAN+rVV10": 0.34, "optB88-vdW": 0.21, "RPBE": 0.31}}, "reaction_energy_eV": {"covered": {"rev-vdW-DF2": 0.25, "r²SCAN+rVV10": 0.4, "optB88-vdW": 0.17, "RPBE": 0.34, "range": "0.23 eV, 79% of their mean size (0.23 eV without RPBE)", "signs": "agree"}, "clean": {"rev-vdW-DF2": 0.64, "r²SCAN+rVV10": 0.73, "optB88-vdW": 0.64, "RPBE": 0.62}}, "rise_of_the_top_from_the_clean_face_eV": {"rev-vdW-DF2": -0.64, "r²SCAN+rVV10": -0.49, "optB88-vdW": -0.72, "RPBE": -0.72, "range": "0.23 eV, 36% of their mean size (0.23 eV without RPBE)", "signs": "agree"}, "rates": {"about": "By transition-state theory, at kT/h over the highest in free energy of the top and the two sides, with no tunnelling, diffusion or count of equivalent paths. Where two fragments meet, a constant is per site, and is to be multiplied by both coverages. The adsorbate's atoms vibrate harmonically on a rigid slab, with imaginary modes and those under 50 cm⁻¹ raised to that, which understates the entropy of what is loosely bound. They leave out the layer's own vibrations and the entropy of its arrangements.", "°C": [200, 300, 400], "forward": {"rev-vdW-DF2_zero_point_change_to_the_top_eV": -0.03, "rev-vdW-DF2_prefactor_over_the_top_at_300_°C_per_s": "2.0e+13", "log10_rate_constant_per_s": {"rev-vdW-DF2": [8.4, 9.3, 9.9], "r²SCAN+rVV10": [6.1, 7.4, 8.3], "optB88-vdW": [9.1, 9.9, 10.4], "RPBE": [8.8, 9.6, 10.2], "range": [3.0, 2.5, 2.1], "range_without_RPBE": [3.0, 2.5, 2.1]}}, "backward": {"rev-vdW-DF2_zero_point_change_to_the_top_eV": 0.0, "rev-vdW-DF2_prefactor_over_the_top_at_300_°C_per_s": "9.9e+11", "log10_rate_constant_per_s": {"rev-vdW-DF2": [9.3, 9.8, 10.1], "r²SCAN+rVV10": [8.8, 9.4, 9.7], "optB88-vdW": [9.3, 9.8, 10.1], "RPBE": [10.8, 11.0, 11.1], "range": [2.0, 1.6, 1.4], "range_without_RPBE": [0.5, 0.4, 0.4]}}}, "in_rev-vdW-DF2": {"apart": {"Pt(PF3)2*": "Pt to 3 Si", "Pt(PF3)*": "Pt to 1 Pt and 4 Si", "PF3*": "no bond to the slab"}, "along_the_path": {"before": {"eV_against_the_top_on_the_structures_mesh": -0.49, "parting_Pt1–P7_Å": 2.27, "bonded": "Pt to 3 Si"}, "top": {"eV_against_the_top_on_the_structures_mesh": 0.0, "parting_Pt1–P7_Å": 2.94, "bonded": "Pt to 3 Si"}, "after": {"eV_against_the_top_on_the_structures_mesh": -0.04, "parting_Pt1–P7_Å": 3.68, "bonded": "Pt to 3 Si"}}, "at_the_top": {"bonds_to_the_slab_Å": {"Pt1–Si(l)": [2.36, 2.38, 2.4]}, "own_bonds_Å": {"Pt1–P3": 2.23, "F2–P3": 1.58, "P3–F4": 1.57, "P3–F5": 1.58, "Pt1–P7": 2.94, "F6–P7": 1.59, "P7–F8": 1.59, "P7–F9": 1.61}, "bader_charge_e": -0.96, "bader_charges_e": {"Pt1": -1.0, "F2": -0.8, "P3": 2.48, "F4": -0.78, "F5": -0.8, "F6": -0.79, "P7": 2.33, "F8": -0.8, "F9": -0.79}, "work_function_eV": {"the_layer_alone": 4.59, "with_it": 4.9}, "wavenumbers_cm-1": "52i 16 23 27 37 39 50 65 76 80 112 120 188 201 218 313 322 344 348 440 486 741 782 787 819 830 856", "structure_Å": "Pt1 0.00 0.00 2.50; F2 -0.70 -2.65 4.32; P3 -0.88 -1.09 4.24; F4 -0.45 -0.73 5.71; F5 -2.44 -1.05 4.43; F6 1.10 1.70 5.31; P7 1.66 2.02 3.85; F8 2.99 1.15 3.94; F9 2.32 3.43 4.22; Si(l) 0.94 -1.82 1.25; Si(l) -1.70 1.39 1.62; Si(l) 1.05 0.81 0.52"}}, "notes": ["PF3* is bound differently on the clean face (P to 1 Pt), so the two faces' values are of unlike states."], "run_times": ["a search for a fragment's layers with the learned potential PET-MAD (124 atoms): 2,722 s on 16 vCPUs (AMD EPYC).", "anneals by molecular dynamics, and relaxations with a learned potential, and not DFT (112 atoms): 115 s on one shared H100.", "relaxations with a learned potential, and not DFT (112 atoms): 2 s on one shared H100.", "rev-vdW-DF2 relaxation of a slab in our DFT code, 5 runs (112 atoms): 131 to 347 s each on 16 vCPUs (AMD EPYC, Intel Xeon).", "rev-vdW-DF2 single point on a slab in our DFT code, with a search for lower electronic states, 4 runs (112 to 121 atoms): 41 to 562 s each on 16 vCPUs (AMD EPYC, Intel Xeon).", "a search for a fragment's poses with the learned potential PET-MAD (121 atoms): 1,180 s on 16 vCPUs (AMD EPYC).", "a search for a step's saddles with the learned potential PET-MAD (121 atoms): 1,533 s on 16 vCPUs (Intel Xeon).", "rev-vdW-DF2 search for a saddle and its ends in our DFT code, with the learned potential PET-MAD choosing the steps (121 atoms): 1,929 s on 16 vCPUs (AMD EPYC).", "r²SCAN+rVV10 single point on a slab in our DFT code, with a search for lower electronic states, 2 runs (112 to 121 atoms): 222 to 230 s each on 16 vCPUs (AMD EPYC, Intel Xeon).", "optB88-vdW single point on a slab in our DFT code, with a search for lower electronic states, 2 runs (112 to 121 atoms): 47 to 75 s each on 16 vCPUs (AMD EPYC).", "RPBE single point on a slab in our DFT code, with a search for lower electronic states, 2 runs (112 to 121 atoms): 39 to 69 s each on 16 vCPUs (Intel Xeon).", "rev-vdW-DF2 force constants of an adsorbate by finite differences in our DFT code, 2 runs (121 atoms): 629 to 815 s each on 16 vCPUs (AMD EPYC)."]}